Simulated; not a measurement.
{"formula": "K3VO3S", "space_group": "P2_1/m", "property": "phonon spectrum", "method": {"name": "harmonic phonons by finite displacements in r²SCAN", "program": "The DFT code for the forces and phonopy 4.13 for the interpolation, with our own scripts for the force constants and sums", "known_error": "In our tests of r²SCAN on insulators without moments, the highest optical frequency at Γ, without any longitudinal shift, was typically 1.3% from the measured one (91 crystals) and the entropy at 298 K 1.2% (62), with nine in ten within about 6 and 4%, but one soft polar mode was 30% too low."}, "notes": ["The force constants are from frozen waves at 8 distinct wavevectors, on a superlattice that is at least 11 Å across.", "The LO–TO splitting is from Born charges and ε∞ found by perturbation theory with r²SCAN.", "The optical frequencies at Γ are without the shift of the longitudinal modes.", "The sums over the modes are given whether or not the crystal survives to each temperature, and leave out anharmonicity and thermal expansion.", "An instability between the calculated wavevectors could be missed, as could a weak one to a uniform strain.", "The Debye temperature is that of a Debye spectrum with the same mean frequency, and can lie far from the usual one, which rests on the sound waves.", "The dispersion's lines are in the reciprocal axes of the conventional cell, and run from Γ up to the wave that doubles the primitive cell. A point with * is interpolated, which is least sure for the lowest branches, and can make a real mode imaginary. At ζ = 0 the longitudinal modes have their shift for that direction.", "Wavevectors q are in the reciprocal axes of the conventional cell.", "The remaining notes are on the crystal's structure and ground state.", "In a chromate or an alkali metal's vanadate, the gap in r²SCAN can be too wide, as four were by 15 to 23% in our tests."], "structure": {"cell": {"a": 6.595, "b": 5.872, "c": 8.77, "beta": 103.12}, "sites": [["K", "2e", 0.1865, 0.25, 0.0313], ["K", "2e", 0.2551, 0.25, 0.4996], ["K", "2e", 0.7194, 0.25, 0.223], ["V", "2e", 0.8019, 0.25, 0.709], ["O", "2e", 0.6891, 0.25, 0.5157], ["O", "4f", 0.0485, 0.5161, 0.2425], ["S", "2e", 0.5556, 0.25, 0.8475]], "relaxed_in": "r²SCAN", "starting_structure": "a calculated one from the Materials Project"}, "values": {"has_imaginary_modes": false, "highest_frequency_cm-1": 925, "optical_frequencies_at_gamma_cm-1": [59, 69, 75, 80, 86, 88, 92, 98, 101, 105, 110, 112, 120, 121, 127, 128, 133, 135, 139, 145, 148, 154, 155, 160, 161, 169, 172, 254, 257, 267, 271, 321, 335, 342, 350, 366, 374, 458, 470, 843, 847, 865, 867, 876, 878], "highest_longitudinal_frequency_at_gamma_cm-1": 925, "frequencies_at_zone_boundary_cm-1": {"q = (1/2, 0, 0)": [33, 42, 58, 59, 75, 75, 87, 90, 92, 98, 102, 105, 107, 108, 109, 113, 114, 124, 126, 126, 135, 140, 142, 144, 151, 154, 161, 171, 176, 187, 255, 257, 266, 272, 328, 333, 344, 348, 370, 371, 476, 476, 843, 846, 862, 864, 878, 909], "q = (0, 0, 1/2)": [37, 49, 49, 51, 60, 70, 83, 85, 88, 94, 96, 101, 112, 116, 118, 120, 122, 125, 127, 129, 129, 138, 147, 148, 148, 155, 160, 163, 187, 191, 255, 256, 270, 271, 328, 328, 342, 349, 370, 371, 468, 470, 844, 845, 869, 870, 872, 917], "q = (1/2, 0, 1/2)": [39, 48, 58, 60, 68, 72, 84, 94, 96, 96, 97, 101, 103, 108, 111, 125, 127, 131, 135, 138, 139, 144, 145, 145, 150, 153, 153, 161, 164, 172, 256, 256, 265, 271, 328, 342, 343, 348, 366, 375, 463, 488, 844, 845, 854, 861, 892, 898], "q = (1/2, 1/2, 0)": [56, 56, 69, 69, 78, 78, 86, 86, 100, 100, 104, 104, 107, 107, 112, 112, 129, 129, 131, 131, 137, 137, 146, 146, 152, 152, 172, 172, 176, 176, 263, 263, 271, 271, 323, 323, 351, 351, 362, 362, 469, 469, 860, 860, 866, 866, 889, 889], "q = (0, 1/2, 1/2)": [57, 57, 64, 64, 71, 71, 89, 89, 100, 100, 105, 105, 114, 114, 126, 126, 128, 128, 131, 131, 147, 147, 149, 149, 152, 152, 165, 165, 170, 170, 266, 266, 268, 268, 323, 323, 352, 352, 362, 362, 463, 463, 854, 854, 863, 863, 899, 899], "q = (1/2, 1/2, 1/2)": [60, 60, 74, 74, 80, 80, 92, 92, 96, 96, 106, 106, 111, 111, 114, 114, 121, 121, 135, 135, 143, 143, 146, 146, 154, 154, 166, 166, 168, 168, 263, 263, 271, 271, 323, 323, 354, 354, 357, 357, 470, 470, 859, 859, 866, 866, 892, 892], "q = (0, 1/2, 0)": [60, 60, 64, 64, 75, 75, 84, 84, 96, 96, 101, 101, 112, 112, 121, 121, 126, 126, 132, 132, 139, 139, 150, 150, 154, 154, 173, 173, 179, 179, 264, 264, 267, 267, 323, 323, 356, 356, 357, 357, 462, 462, 858, 858, 864, 864, 897, 897]}, "dispersion_cm-1": {"(ζ, 0, 0)": {"ζ = 0": [0, 0, 0, 59, 69, 78, 80, 86, 88, 92, 98, 101, 106, 110, 112, 120, 121, 128, 133, 135, 137, 139, 145, 148, 154, 160, 161, 169, 171, 196, 254, 257, 267, 271, 321, 335, 342, 350, 366, 375, 470, 475, 843, 847, 866, 867, 876, 911], "ζ = 1/4*": [23, 27, 45, 65, 65, 72, 82, 88, 90, 99, 99, 99, 105, 111, 113, 117, 118, 125, 129, 131, 134, 140, 145, 148, 152, 154, 164, 171, 172, 192, 255, 257, 266, 272, 323, 334, 342, 349, 368, 374, 473, 476, 843, 846, 863, 866, 877, 910], "ζ = 1/2": [33, 42, 58, 59, 75, 75, 87, 90, 92, 98, 102, 105, 107, 108, 109, 113, 114, 124, 126, 126, 135, 140, 142, 144, 151, 154, 161, 171, 176, 187, 255, 257, 266, 272, 328, 333, 344, 348, 370, 371, 476, 476, 843, 846, 862, 864, 878, 909]}, "(0, ζ, 0)": {"ζ = 0": [0, 0, 0, 59, 69, 75, 80, 86, 88, 92, 100, 101, 105, 110, 112, 120, 121, 127, 132, 133, 135, 145, 148, 154, 155, 160, 161, 169, 172, 199, 254, 257, 267, 271, 321, 335, 342, 350, 366, 374, 458, 470, 847, 865, 867, 876, 878, 895], "ζ = 1/4*": [31, 39, 60, 64, 70, 79, 86, 87, 92, 92, 101, 101, 108, 109, 119, 120, 122, 127, 129, 132, 136, 142, 145, 152, 157, 157, 163, 170, 173, 194, 260, 260, 266, 270, 321, 331, 348, 354, 362, 366, 459, 467, 851, 864, 865, 869, 884, 899], "ζ = 1/2": [60, 60, 64, 64, 75, 75, 84, 84, 96, 96, 101, 101, 112, 112, 121, 121, 126, 126, 132, 132, 139, 139, 150, 150, 154, 154, 173, 173, 179, 179, 264, 264, 267, 267, 323, 323, 356, 356, 357, 357, 462, 462, 858, 858, 864, 864, 897, 897]}, "(0, 0, ζ)": {"ζ = 0": [0, 0, 0, 59, 69, 77, 80, 86, 88, 92, 98, 101, 106, 110, 112, 120, 121, 127, 128, 133, 135, 139, 145, 150, 154, 157, 160, 161, 169, 217, 254, 257, 267, 271, 321, 335, 342, 350, 366, 374, 467, 470, 843, 847, 867, 869, 876, 917], "ζ = 1/4*": [24, 27, 44, 56, 64, 75, 77, 84, 87, 94, 98, 100, 106, 114, 115, 120, 121, 126, 130, 133, 135, 138, 142, 148, 152, 157, 160, 163, 172, 208, 255, 256, 269, 271, 323, 333, 342, 349, 368, 373, 468, 470, 843, 846, 867, 869, 874, 917], "ζ = 1/2": [37, 49, 49, 51, 60, 70, 83, 85, 88, 94, 96, 101, 112, 116, 118, 120, 122, 125, 127, 129, 129, 138, 147, 148, 148, 155, 160, 163, 187, 191, 255, 256, 270, 271, 328, 328, 342, 349, 370, 371, 468, 470, 844, 845, 869, 870, 872, 917]}}, "density_of_states": {"bin_width_cm-1": 50, "percent_of_modes": [3, 19, 28, 13, 0, 8, 6, 7, 0, 4, 0, 0, 0, 0, 0, 0, 2, 10, 1]}, "mean_frequency_cm-1": 266, "mean_frequency_by_element_cm-1": {"K": 122, "V": 393, "O": 390, "S": 199}, "debye_temperature_of_the_mean_frequency_K": 510, "widest_gap_cm-1": 354, "branch_groups": [{"branches": 30, "range_cm-1": [0, 219], "kinetic_energy_percent": {"K": 59, "O": 20, "S": 13}}, {"branches": 4, "range_cm-1": [254, 273], "kinetic_energy_percent": {"O": 68, "S": 15, "V": 13}}, {"branches": 6, "range_cm-1": [321, 376], "kinetic_energy_percent": {"O": 76, "S": 13, "V": 10}}, {"branches": 2, "range_cm-1": [458, 489], "kinetic_energy_percent": {"V": 47, "S": 36, "O": 17}}, {"branches": 6, "range_cm-1": [843, 925], "kinetic_energy_percent": {"O": 75, "V": 25}}], "zero_point_energy_meV_per_atom": 49.4, "vibrational_free_energy_meV_per_atom": {"50 K": 49, "100 K": 45, "200 K": 28, "298 K": 1, "600 K": -120, "1000 K": -338}, "vibrational_entropy_J_per_K_mol_atoms": {"50 K": 3.6, "100 K": 10.8, "200 K": 22.2, "298 K": 30.1, "600 K": 45.8, "1000 K": 58.1}, "isochoric_heat_capacity_J_per_K_mol_atoms": {"50 K": 7.1, "100 K": 13.6, "200 K": 18.8, "298 K": 21.0, "600 K": 23.6, "1000 K": 24.4}, "isochoric_specific_heat_at_298_K_J_per_g_K": 0.676, "mean_on_site_force_constant_N_per_m": {"K": 38, "V": 746, "O": 225, "S": 108}, "rms_displacement_along_one_axis_at_298_K_Å": {"K": 0.147, "V": 0.109, "O": 0.152, "S": 0.139}, "rms_displacement_along_one_axis_at_0_K_Å": {"K": 0.064, "V": 0.045, "O": 0.073, "S": 0.063}, "rms_displacement_by_axis_at_298_K_Å": {"K": {"a": 0.16, "b": 0.142, "c": 0.144}, "V": {"a": 0.117, "b": 0.1, "c": 0.109}, "O": {"a": 0.159, "b": 0.143, "c": 0.157}, "S": {"a": 0.133, "b": 0.159, "c": 0.117}}}, "ground_state": {"method": "r²SCAN", "program": "dft", "energy_above_hull_meV_per_atom": 0, "magnetic_order": "none"}, "notes_on_the_results": {"notes": ["The zone's boundary is listed only where a wave doubles the cell. The softest mode there has 67% of its kinetic energy on K and 15% on O. K moves furthest."]}, "run_times": {"this_property": ["r²SCAN single point (16 atoms, 64 k-points): 21 s on 4 vCPUs (AMD EPYC).", "r²SCAN single point, 123 runs: from 8 s (16 atoms, 64 k-points) to 25 s (32 atoms, 32 k-points) on 16 vCPUs (AMD EPYC), summing to 37 min.", "r²SCAN DFPT permittivity and Born charges with their ground state (16 atoms, 36 k-points, further k-points of its own for the field's response): 12 s on 16 vCPUs (AMD EPYC).", "phonopy, phonon spectrum and thermal properties from given force constants (16 atoms): 9 s on 4 vCPUs (Intel Xeon).", "phonopy, phonon density of states from given force constants (16 atoms): 3 s on 4 vCPUs (Intel Xeon).", "phonopy, phonon dispersion from given force constants (16 atoms): 1 s on 4 vCPUs (Intel Xeon).", "Together these used 9.9 vCPU-hours."]}}